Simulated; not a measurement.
{"formula": "Ca2MgCu4Si3", "space_group": "P-4m2", "property": "relaxed structure and formation energy", "method": {"name": "r²SCAN", "program": "dft", "known_error": "On alloys and other crystals with few anions or none in our tests, it missed measured formation enthalpies by 0.05 eV per atom and volumes by 1.5% on average. Its competing phases and elements may have used any of our builds. Put on one zero, their energies agreed within 0.13 meV per atom in nine of ten, but about one magnetic run in fifty ended in another state."}, "notes": ["A learned potential took the relaxation's first steps, and DFT finished it. No distortion of lower symmetry was looked for, except any that an order of spins or orbitals brings, so the crystal may be unstable against one.", "The hull is built from a list of measured and predicted phases of these elements, in the same method. Most of those were relaxed by a learned potential and then loosely by DFT, which in a few left the potential's cell as it was.", "In our tests the cohesive energies of 22 transition metals missed by 0.4 eV per atom on average, and a compound carries its elements' errors in proportion.", "The states at the Fermi level are averaged over about 0.1 eV.", "A label such as Cu1 counts that element's sites, in the structure's order.", "The formation energy is relative to fcc Ca, hcp Mg, fcc Cu and diamond Si.", "Our list of phases has no other structure of this formula, so none was compared."], "structure": {"cell": {"a": 4.101, "c": 10.005}, "sites": [["Ca", "2g", 0, 0.5, 0.2644], ["Mg", "1a", 0, 0, 0], ["Cu", "1c", 0.5, 0.5, 0.5], ["Cu", "1d", 0, 0, 0.5], ["Cu", "2g", 0, 0.5, 0.857], ["Si", "1b", 0.5, 0.5, 0], ["Si", "2g", 0, 0.5, 0.6253]], "relaxed_in": "r²SCAN", "before_relaxation": {"source": "a calculated one from the Alexandria database", "space_group": "P-4m2", "cell": {"a": 4.143, "c": 10.015}, "sites": [["Ca", "2g", 0, 0.5, 0.264], ["Mg", "1a", 0, 0, 0], ["Cu", "1c", 0.5, 0.5, 0.5], ["Cu", "1d", 0, 0, 0.5], ["Cu", "2g", 0, 0.5, 0.8576], ["Si", "1b", 0.5, 0.5, 0], ["Si", "2g", 0, 0.5, 0.6249]]}}, "values": {"formation_energy_eV_per_atom": -0.338, "energy_above_hull_meV_per_atom": 45, "cohesive_energy_eV_per_atom": 3.88, "band_gap_eV": 0.0, "states_at_fermi_level_per_eV_per_atom": 0.38, "unenhanced_sommerfeld_coefficient_mJ_per_K2_per_mol_of_atoms": 0.9, "density_g_per_cm3": 4.37, "volume_Å3_per_atom": 16.83, "magnetic_order": "none", "dimensions_of_bonding": 3, "is_polar": false, "nearest_neighbours_Å": {"Cu–Si": 2.32, "Mg–Cu": 2.5, "Ca–Si": 3.1}, "neighbours": {"Ca": "6 Si (4 at 3.10 and 2 at 3.35 Å), 8 Cu (4 at 3.12 and 4 at 3.14 Å) and 2 Mg at 3.35 Å [1 more Si at 3.61 Å]", "Mg": "4 Cu at 2.50 Å, 4 Si at 2.90 Å and 4 Ca at 3.35 Å [distorted cuboctahedron]", "Cu1 and Cu2": "4 Si at 2.40 Å, 4 Cu at 2.90 Å and 4 Ca at 3.12 Å", "Cu3": "3 Si (1 at 2.32 and 2 at 2.50 Å), 2 Mg at 2.50 Å and 4 Ca at 3.14 Å", "Si1": "4 Cu at 2.50 Å, 4 Mg at 2.90 Å and 4 Ca at 3.35 Å [distorted cuboctahedron]", "Si2": "5 Cu (1 at 2.32 and 4 at 2.40 Å) and 4 Ca at 3.10 Å [1 more Ca at 3.61 Å]"}, "shortest_distances_of_other_pairs_Å": {"Si–Si": 3.83}, "lowest_mixture_of_other_formulas": [{"formula": "Ca2CuSi3", "space_group": "Fmmm", "share_of_atoms": 0.48, "formation_energy_eV_per_atom": -0.568, "structure_is_by_analogy": true}, {"formula": "MgCu2", "space_group": "Fd-3m", "share_of_atoms": 0.3, "formation_energy_eV_per_atom": -0.126, "structure_is_from": "the Materials Project"}, {"formula": "CaCu4Si", "space_group": "Cmmm", "share_of_atoms": 0.12, "formation_energy_eV_per_atom": -0.246, "structure_is_from": "our own calculations"}, {"formula": "CaCu2Si2", "space_group": "I4/mmm", "share_of_atoms": 0.1, "formation_energy_eV_per_atom": -0.432, "structure_is_from": "the Materials Project"}], "energy_above_that_mixture_meV_per_atom": 45}, "notes_on_the_results": {"notes": ["No lower state came from starting with parallel or opposed spins."]}, "run_times": {"relaxation_and_ground_state": ["The learned potential PET-MAD, first guess at the structure, which DFT may not use (10 atoms): 11 s on 4 vCPUs (Intel Xeon).", "r²SCAN single point, 12 runs: from 11 s (10 atoms, 196 k-points, light settings) to 31 s (20 atoms, 98 k-points, spin-polarised, light settings) on 4 vCPUs (AMD EPYC), summing to 3.9 min.", "r²SCAN single point (20 atoms, 128 k-points, spin-polarised, light settings): 23 s on 16 vCPUs (AMD EPYC).", "r²SCAN relaxation, 2 runs (10 atoms, 5 steps): 13 s (256 k-points) and 15 s (576 k-points) on 16 vCPUs (AMD EPYC).", "r²SCAN single point with band energies (10 atoms, 256 k-points, bands at 148 k-points): 14 s on 16 vCPUs (AMD EPYC).", "Together these used 34 vCPU-minutes."]}}